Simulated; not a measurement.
{"formula": "NaIO4", "space_group": "I4_1/a", "property": "relaxed structure and ground state", "method": {"name": "r²SCANh", "program": "dft", "in_general": "The crystal is relaxed with density functional theory in a plane-wave PAW code, using r²SCANh, a hybrid of r²SCAN with a tenth of exact exchange, with spin. DFT starts from a learned potential's guess (PET-MAD or PET-OMat) where that lies near the starting structure, and from the starting structure too where the guess goes far. A few collinear magnetic orders are tried wherever a moment survives, and the relaxation keeps the starting symmetry unless such an order lowers it. All this is at 0 K, for perfectly ordered crystals, without zero-point energy, spin–orbit coupling, a Hubbard U or long-range dispersion forces. Here r²SCAN relaxes each crystal first and searches its magnetic orders. r²SCANh then relaxes it again on a coarser k-mesh, and its energy is corrected to the usual mesh by the change that r²SCAN shows between the two. That leaves an error of about 2 meV per atom in an insulator, and up to 20 in a metal. Where both functionals give a crystal no moments and a gap of over 0.15 eV, and r²SCAN shows that the coarser mesh displaces its structure, that is corrected in the same way."}, "structure": {"origin_choice": 2, "cell": {"a": 5.306, "c": 11.785}, "sites": [["Na", "4a", 0, 0.25, 0.125], ["I", "4b", 0, 0.25, 0.625], ["O", "16f", 0.1521, 0.0149, 0.7065]], "relaxed_in": "r²SCANh", "starting_structure": "a measured one from the Crystallography Open Database", "before_relaxation": {"space_group": "I4_1/a", "origin_choice": 2, "cell": {"a": 5.337, "c": 11.947}, "sites": [["Na", "4a", 0, 0.25, 0.125], ["I", "4b", 0, 0.25, 0.625], ["O", "16f", 0.1501, 0.0159, 0.7056]]}}, "values": {"volume_Å3_per_atom": 13.83, "density_g_per_cm3": 4.28, "formation_energy_eV_per_atom": -0.657, "band_gap_eV": 3.71, "least_direct_gap_eV": 3.74, "magnetic_order": "none"}, "measured": ["Measured at an unlisted temperature: a = 5.337 Å and c = 11.947 Å (Kálmán and Cruickshank, Acta Crystallographica B 26, 1782, 1970; COD 2106357). The relaxed volume is 2.5% smaller. In the measured cell, the relaxed fractional coordinates put every atom within 0.02 Å of its measured place."], "notes_on_the_results": {"notes": ["Relaxed NaIO₄: space group I4_1/a, 12 atoms in the primitive cell, 13.83 Å³ per atom, 4.28 g/cm³", "Neighbours: Na has 8 O (4 at 2.51 and 4 at 2.56 Å) [NaO₈ triangular dodecahedron]. I has 4 O at 1.77 Å [IO₄ tetrahedron, angles 107 to 114°]. O has 1 I at 1.77 Å and 2 Na at 2.51 and 2.56 Å. The shortest Na–Na distance is 3.96 Å.", "Formation energy: −0.657 eV per atom, from bcc Na (space group Im-3m), solid I₂ (space group Cmce) and O₂ molecules.", "Magnetism: no moments.", "r²SCAN had relaxed the crystal to 13.94 Å³ per atom.", "Band gap (r²SCANh): 3.71 eV, indirect, from the zone-boundary point k = (0, 0, 1) to Γ. The least direct gap is 3.74 eV, at Γ. On this structure r²SCAN's gap is 2.76 eV, and its least direct gap is 2.79 eV. Here k is in the reciprocal axes of the conventional cell."]}, "run_times": {"this_calculation": ["r²SCAN single point, 4 runs (12 atoms): from 4 s (32 k-points) to 16 s (75 k-points, spin-polarised) on 4 vCPUs, summing to 34 s.", "r²SCAN relaxation (12 atoms, 75 k-points, 6 steps): 24 s on 4 vCPUs (Intel Xeon).", "r²SCANh relaxation (12 atoms, 32 k-points, 5 steps): 2.2 min on 16 vCPUs (Intel Xeon).", "r²SCAN single point with band energies, 2 runs (12 atoms, 75 k-points): 4 s (bands at 21 k-points) and 10 s (bands at 81 k-points) on 4 vCPUs (Intel Xeon).", "r²SCANh single point with band energies (12 atoms, 75 k-points, bands at 2 k-points): 32 s on 16 vCPUs (Intel Xeon).", "Together these used 49 vCPU-minutes."]}}